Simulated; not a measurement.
{"formula": "Ba2SrBi2", "space_group": "Cmc2_1", "property": "infrared spectrum", "method": {"name": "r²SCAN+rVV10, from the harmonic vibrations at Γ and the Born charges, with the response to a field in r²SCAN", "program": "dft", "known_error": "In our tests of r²SCAN on 200 measured infrared and Raman lines of 41 crystals, half of the frequencies were within 1.6% and nine in ten within 7%, soft ones worst, but no intensity was compared with a measurement."}, "notes": ["By symmetry, the optical modes are 5A2, seen in Raman spectra alone; and 9A1 + 4B1 + 9B2, seen in both Raman and infrared spectra.", "Only a few kinds of bond are examined in naming a mode's motion, so it may also stretch others.", "The lines are at their harmonic, transverse frequencies. Stability away from Γ wasn't calculated. Intensities are areas, averaged over directions and for a mole of the formula as it's written. A relative one has the largest as 100, and is null where symmetry forbids the line. Brackets give the direction of the field that is absorbed. Only the main shares of the kinetic energy are given.", "The values leave out spin–orbit coupling.", "The remaining notes are on the crystal's structure and ground state.", "Without spin–orbit coupling, the gap in r²SCAN+rVV10 of a compound of Pb, Bi or Po can be far wider than the real one, as it is in PbTe and Bi₂Te₃.", "With spin–orbit coupling a gap in r²SCAN+rVV10 is usually too narrow, so it needn't be nearer the real one than the gap without."], "values": {"infrared_active_lines": 22, "strongest_line_cm-1": 81, "its_intensity_km_per_mol": 162, "total_intensity_km_per_mol": 606, "highest_polar_longitudinal_frequency_cm-1": 148, "lines": [{"frequency_cm-1": 35, "symmetry": "A1 (∥ c)", "relative_intensity": 10, "raman_active": true, "kinetic_energy": "Bi 65%, Ba 25%"}, {"frequency_cm-1": 42, "symmetry": "B2 (∥ b)", "relative_intensity": 0, "raman_active": true, "kinetic_energy": "Bi 79%"}, {"frequency_cm-1": 44, "symmetry": "A1 (∥ c)", "relative_intensity": 16, "raman_active": true, "kinetic_energy": "Ba 57%, Bi 43%"}, {"frequency_cm-1": 45, "symmetry": "B1 (∥ a)", "relative_intensity": 11, "raman_active": true, "kinetic_energy": "Bi 59%, Ba 39%"}, {"frequency_cm-1": 46, "symmetry": "A2", "relative_intensity": null, "raman_active": true, "kinetic_energy": "Bi 63%, Ba 29%"}, {"frequency_cm-1": 49, "symmetry": "B2 (∥ b)", "relative_intensity": 6, "raman_active": true, "kinetic_energy": "Ba 72%, Bi 21%"}, {"frequency_cm-1": 51, "symmetry": "A1 (∥ c)", "relative_intensity": 0, "raman_active": true, "kinetic_energy": "Bi 58%, Ba 35%"}, {"frequency_cm-1": 51, "symmetry": "A2", "relative_intensity": null, "raman_active": true, "kinetic_energy": "Bi 70%, Ba 26%"}, {"frequency_cm-1": 61, "symmetry": "B2 (∥ b)", "relative_intensity": 0, "raman_active": true, "kinetic_energy": "Bi 79%, Ba 16%"}, {"frequency_cm-1": 65, "symmetry": "A2", "relative_intensity": null, "raman_active": true, "kinetic_energy": "Ba 69%, Bi 21%"}, {"frequency_cm-1": 65, "symmetry": "A1 (∥ c)", "relative_intensity": 0, "raman_active": true, "kinetic_energy": "Bi 74%, Ba 16%"}, {"frequency_cm-1": 67, "symmetry": "A1 (∥ c)", "relative_intensity": 5, "raman_active": true, "kinetic_energy": "Ba 81%"}, {"frequency_cm-1": 68, "symmetry": "B1 (∥ a)", "relative_intensity": 0, "raman_active": true, "kinetic_energy": "Ba 59%, Bi 33%"}, {"frequency_cm-1": 70, "symmetry": "A2", "relative_intensity": null, "raman_active": true, "kinetic_energy": "Ba 75%, Bi 25%"}, {"frequency_cm-1": 72, "symmetry": "B2 (∥ b)", "relative_intensity": 2, "raman_active": true, "kinetic_energy": "Bi 46%, Ba 43%"}, {"frequency_cm-1": 79, "symmetry": "B2 (∥ b)", "relative_intensity": 72, "raman_active": true, "kinetic_energy": "Ba 59%, Bi 38%"}, {"frequency_cm-1": 81, "symmetry": "B1 (∥ a)", "relative_intensity": 100, "raman_active": true, "kinetic_energy": "Ba 65%, Bi 33%"}, {"frequency_cm-1": 82, "symmetry": "A1 (∥ c)", "relative_intensity": 59, "raman_active": true, "kinetic_energy": "Ba 68%, Bi 27%"}, {"frequency_cm-1": 84, "symmetry": "A1 (∥ c)", "relative_intensity": 0, "raman_active": true, "kinetic_energy": "Ba 70%, Bi 27%"}, {"frequency_cm-1": 88, "symmetry": "B2 (∥ b)", "relative_intensity": 13, "raman_active": true, "kinetic_energy": "Bi 49%, Ba 27%, Sr 24%"}, {"frequency_cm-1": 92, "symmetry": "B2 (∥ b)", "relative_intensity": 5, "raman_active": true, "kinetic_energy": "Ba 86%"}, {"frequency_cm-1": 111, "symmetry": "A1 (∥ c)", "relative_intensity": 19, "raman_active": true, "kinetic_energy": "Sr 69%, Bi 29%", "motion": "stretches Sr–Bi"}, {"frequency_cm-1": 117, "symmetry": "B2 (∥ b)", "relative_intensity": 0, "raman_active": true, "kinetic_energy": "Sr 51%, Ba 43%", "motion": "stretches Sr–Bi"}, {"frequency_cm-1": 130, "symmetry": "B2 (∥ b)", "relative_intensity": 19, "raman_active": true, "kinetic_energy": "Sr 81%", "motion": "stretches Sr–Bi"}, {"frequency_cm-1": 132, "symmetry": "A1 (∥ c)", "relative_intensity": 8, "raman_active": true, "kinetic_energy": "Sr 78%", "motion": "stretches Sr–Bi"}, {"frequency_cm-1": 142, "symmetry": "A2", "relative_intensity": null, "raman_active": true, "kinetic_energy": "Sr 77%, Bi 22%", "motion": "stretches Sr–Bi"}, {"frequency_cm-1": 143, "symmetry": "B1 (∥ a)", "relative_intensity": 26, "raman_active": true, "kinetic_energy": "Sr 77%, Bi 21%", "motion": "stretches Sr–Bi"}]}, "structure": {"cell": {"a": 5.279, "b": 19.91, "c": 8.606}, "sites": [["Ba", "4a", 0, 0.0363, 0], ["Ba", "4a", 0, 0.2001, 0.3322], ["Sr", "4a", 0, 0.4014, 0.1591], ["Bi", "4a", 0, 0.1819, 0.7616], ["Bi", "4a", 0, 0.4365, 0.7822]], "relaxed_in": "r²SCAN+rVV10", "starting_structure": "a calculated one from the Alexandria database"}, "ground_state": {"method": "r²SCAN+rVV10", "program": "dft", "energy_above_hull_meV_per_atom": 34, "magnetic_order": "none"}, "notes_on_the_results": {"notes": ["The Born charges, as means over directions and each element's atoms, are 2.36 for Ba, 1.57 for Sr and −3.15 for Bi. A line's dipole needn't follow from the mean Born charges, since their principal values run from 1.72 to 2.90 for Ba."]}, "run_times": {"this_property": ["r²SCAN+rVV10 finite-difference Γ-point phonons with their ground state (10 atoms, 48 k-points): 1.7 min on 16 vCPUs (AMD EPYC).", "r²SCAN DFPT permittivity and Born charges with their ground state (10 atoms, 48 k-points, 162-point k-mesh for the density and further k-points of its own for the field's response): 2.2 min on 16 vCPUs (AMD EPYC).", "Together these used 64 vCPU-minutes."]}}